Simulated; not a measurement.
{"formula": "C14H16N2OPd", "space_group": "P-1", "property": "band gap", "method": {"name": "HSE06, without phonons or spin–orbit coupling, but for the values that name the coupling", "program": "dft", "known_error": ""}, "notes": ["If this gap lies between the filled and the empty d levels of Pd, excitations within that shell can absorb light far below it.", "HSE06's band edges were sought on its k-mesh, at points where the ground state's bands lie at or near their edges, and where its own levels pointed to a narrower gap. So a place that symmetry doesn't fix is usually taken from those bands, and is only rough.", "Coordinates of k are in the reciprocal axes of the conventional cell."], "values": {"band_gap_eV": 2.92, "gap_type": "indirect, but nearly direct", "valence_top_at": "zone-boundary point k = (0.5, 0, 0.5)", "conduction_bottom_at": "zone-boundary point k = (0.5, 0, 0)", "least_direct_gap_eV": 2.94, "least_direct_gap_at": "near k = (0.35, −0.09, 0.13)", "band_gap_with_spin_orbit_eV": 2.88}, "structure": {"cell": {"a": 7.501, "b": 9.011, "c": 9.397, "alpha": 82.63, "beta": 81.54, "gamma": 80.44}, "sites": [["N", "2i", 0.137, 0.0583, 0.3199], ["N", "2i", 0.3139, 0.8583, 0.5037], ["H", "2i", 0.0178, 0.5213, 0.6218], ["H", "2i", -0.0094, 0.8606, 0.1325], ["H", "2i", 0.0283, 0.107, 0.1271], ["H", "2i", 0.0724, 0.6205, 0.844], ["H", "2i", 0.145, 0.302, 0.5611], ["H", "2i", 0.1654, 0.7183, 0.0668], ["H", "2i", 0.1961, 0.9115, 0.0323], ["H", "2i", 0.2826, 0.1557, 0.6948], ["H", "2i", 0.3107, 0.2666, 0.9349], ["H", "2i", 0.2814, 0.5566, 0.2179], ["H", "2i", 0.3347, 0.4529, 0.9575], ["H", "2i", 0.3259, 0.5436, 0.4041], ["H", "2i", 0.4517, 0.9592, 0.8552], ["H", "2i", 0.4382, 0.6409, 0.5556], ["H", "2i", 0.5229, 0.3066, 0.9744], ["H", "2i", 0.4689, 0.3058, 0.2166], ["Pd", "2i", 0.2357, 0.8284, 0.3025], ["C", "2i", -0.0036, 0.3062, 0.2382], ["C", "2i", 0.0272, 0.3608, 0.3625], ["C", "2i", 0.0525, 0.1544, 0.2215], ["C", "2i", 0.114, 0.2621, 0.4652], ["C", "2i", 0.1388, 0.8268, 0.1125], ["C", "2i", 0.1695, 0.111, 0.4407], ["C", "2i", 0.2678, 0.0009, 0.5419], ["C", "2i", 0.3148, 0.0399, 0.6688], ["C", "2i", 0.3476, 0.6018, 0.2951], ["C", "2i", 0.4068, 0.348, 0.9156], ["C", "2i", 0.4102, 0.9299, 0.7579], ["C", "2i", 0.404, 0.7528, 0.5909], ["C", "2i", 0.4546, 0.7838, 0.7188], ["C", "2i", 0.4635, 0.3814, 0.7545], ["O", "2i", 0.3448, 0.3946, 0.6723]], "relaxed_in": "r²SCAN+rVV10", "starting_structure": "a measured one from the Crystallography Open Database"}, "ground_state": {"method": "r²SCAN+rVV10", "program": "dft", "energy_above_hull_meV_per_atom": 189, "band_gap_eV": 2.04, "magnetic_order": "none"}, "notes_on_the_results": {"notes": ["The gap with spin–orbit coupling is HSE06's, less the 0.04 eV that the coupling takes from the gap in r²SCAN on this structure."]}, "run_times": {"this_property": ["HSE06 single point with band energies (68 atoms, 12 k-points, bands at 7 k-points): 42 s on 32 vCPUs (Intel Xeon).", "r²SCAN single point, 2 runs (68 atoms): 17 s (3×3×3 k-mesh) and 31 s (64 k-points) on 16 vCPUs (Intel Xeon).", "r²SCAN single point with band energies, 3 runs (68 atoms, 3×3×3 k-mesh): from 23 s (bands at 15 k-points) to 49 s (bands at 76 k-points) on 16 vCPUs (Intel Xeon), summing to 1.9 min.", "r²SCAN+SOC single point with band energies (68 atoms, 3×3×3 k-mesh, with a search for the band edges over many further k-points): 53 s on 16 vCPUs (Intel Xeon).", "Together these used 79 vCPU-minutes.", "Of these, the runs added for a study of the band edges with spin–orbit coupling (methods run: r²SCAN, r²SCAN+SOC) used 57 vCPU-minutes.", "A calculation may also rest on runs that weren't added for it."]}}